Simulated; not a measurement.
{"formula": "Zr2Rh5AlB2", "space_group": "P4/mbm", "property": "plasma frequency and Fermi velocity", "method": {"name": "r²SCAN", "program": "The DFT code and BoltzTraP2 26.3.1", "known_error": "In our tests on 28 metals, its plasma frequencies missed the measured ones by 13% in the median and were mostly too high, most of all in the magnets Fe and FeSn, at 1.7 and 2.6 times the measured."}, "notes": ["BoltzTraP2 interpolated the bands from 539 irreducible k-points. The sums over the Fermi surface are at 300 K, without spin–orbit coupling. The plasma frequency is Drude's, unscreened. All electrons are taken to have one mean free path λ, which isn't calculated. Correlations that make electrons heavier are left out."], "caution": "Some of these results are doubtful; see the notes after them.", "structure": {"cell": {"a": 9.213, "c": 3.164}, "sites": [["Zr", "4g", 0.1757, 0.6757, 0], ["Rh", "2c", 0, 0.5, 0.5], ["Rh", "8j", 0.0701, 0.2172, 0.5], ["Al", "2a", 0, 0, 0], ["B", "4g", 0.3771, 0.8771, 0]], "relaxed_in": "r²SCAN", "starting_structure": "a calculated one from the Alexandria database"}, "values": {"plasma_frequency_eV": 3.99, "rms_fermi_velocity_1e5_m_per_s": 4.74, "resistivity_times_mean_free_path_1e-16_ohm_m2": 15.4, "lowest_plasma_frequency_eV": 1.88, "highest_plasma_frequency_eV": 6.38, "resistivity_times_mean_free_path_along_best_axis_1e-16_ohm_m2": 6.43, "resistivity_times_mean_free_path_along_worst_axis_1e-16_ohm_m2": 51.6}, "ground_state": {"method": "r²SCAN", "program": "dft", "energy_above_hull_meV_per_atom": 48, "magnetic_order": "none"}, "notes_on_the_results": {"notes": ["The plasma frequency is 1.88 eV in the ab plane and 6.38 along c, with a root mean square of 3.99. On their own k-mesh, these sums have 0.36 states per eV and atom at the Fermi level.", "The resistivity times λ is 51.6 × 10⁻¹⁶ Ω m² in the ab plane and 6.43 along c, with a harmonic mean of 15.4.", "Its free electrons move almost only along one direction. Such a metal often opens a gap by a Peierls distortion, which needs a larger cell or less symmetry than the relaxation allows."]}, "run_times": {"this_property": ["r²SCAN single point with band energies, 7 runs (20 atoms, 162 k-points): from 11 s (bands at 45 k-points) to 88 s (bands at 320 k-points) on 16 vCPUs (Intel Xeon), summing to 5.3 min.", "BoltzTraP2, band interpolation and Boltzmann transport, 4 runs (20 atoms, 10 bands): from 4 s (45 irreducible k-points) to 6 s (539 irreducible k-points) on 4 vCPUs (AMD EPYC), summing to 20 s.", "Together these used 86 vCPU-minutes."]}}